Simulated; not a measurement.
{"formula": "Cs2W3O9(TeO3)", "space_group": "P6_3", "property": "relaxed structure and ground state", "method": {"name": "optB88-vdW", "program": "VASP 6.6.1", "in_general": "The crystal is relaxed with density functional theory in VASP, a plane-wave PAW code, using optB88-vdW, a nonlocal van der Waals functional, with spin. DFT starts from a learned potential's guess (PET-MAD or PET-OMat) where that lies near the starting structure, and from the starting structure too where the guess goes far. A few collinear magnetic orders are tried wherever a moment survives, and the relaxation keeps the starting symmetry unless such an order lowers it. All this is at 0 K, for perfectly ordered crystals, without zero-point energy, spin–orbit coupling or a Hubbard U. VASP gives the energies, forces and stresses, and our own optimiser moves the atoms and the cell, with the stress corrected for the finite cutoff."}, "values": {"volume_Å3_per_atom": 16.26, "density_g_per_cm3": 6.45, "formation_energy_eV_per_atom": -2.261, "band_gap_eV": 2.78, "least_direct_gap_eV": 2.81, "magnetic_order": "none"}, "structure": {"cell": {"a": 7.383, "c": 12.4}, "sites": [["Cs", "2b", "1/3", "2/3", 0], ["Cs", "2b", "1/3", "2/3", 0.3565], ["W", "6c", 0.1485, 0.338, 0.664], ["Te", "2a", 0, 0, 0.4244], ["O", "6c", 0.0899, 0.5482, 0.6279], ["O", "6c", 0.122, 0.2481, 0.1736], ["O", "6c", 0.127, 0.8639, 0.4986], ["O", "6c", 0.1941, 0.385, 0.8039]], "relaxed_in": "optB88-vdW", "starting_structure": "a measured one from the Crystallography Open Database", "before_relaxation": {"space_group": "P6_3", "cell": {"a": 7.328, "c": 12.408}, "sites": [["Cs", "2b", "1/3", "2/3", 0], ["Cs", "2b", "1/3", "2/3", 0.3569], ["W", "6c", 0.1459, 0.3387, 0.6635], ["Te", "2a", 0, 0, 0.4269], ["O", "6c", 0.0883, 0.5483, 0.6253], ["O", "6c", 0.1226, 0.2493, 0.1731], ["O", "6c", 0.1284, 0.8664, 0.4988], ["O", "6c", 0.1942, 0.39, 0.8012]]}}, "measured": ["Measured at an unlisted temperature: a = 7.328 Å and c = 12.408 Å (Zhao et al., Crystal Growth & Design, 2015; COD 4513481). The relaxed volume is 1.4% larger. In the measured cell, the relaxed fractional coordinates put every atom within 0.05 Å of its measured place."], "notes_on_the_results": {"notes": ["Relaxed Cs₂W₃O₉(TeO₃): space group P6_3, 36 atoms in the primitive cell, 16.26 Å³ per atom, 6.45 g/cm³", "Neighbours: Cs1 has 15 O at 3.03 to 3.75 Å. Cs2 has 15 O (3 at 3.13 and 12 at 3.51 to 3.77 Å) [3 more O at 3.92 Å]. W has 6 O at 1.77 to 2.11 Å [WO₆ octahedron, uneven bonds, angles 81 to 100°]. Te has 3 O at 1.92 Å [TeO₃ trigonal pyramid]. O1 has 2 W at 1.86 and 2.03 Å (139° apart) and 1 Cs at 3.14 Å. O2 has 2 W at 1.85 and 2.04 Å (149° apart) and 2 Cs at 3.43 and 3.51 Å. O3 has 1 Te at 1.92 Å, 1 W at 2.11 Å (Te–O–W 132°) and 3 Cs (1 at 3.13, 1 at 3.69 and 1 at 3.75 Å). O4 has 1 W at 1.77 Å and 3 Cs (1 at 3.03, 1 at 3.75 and 1 at 3.77 Å). The shortest W–W distance is 3.65 Å.", "Formation energy: −2.261 eV per atom, from bcc Cs (space group Im-3m), bcc W (space group Im-3m), trigonal Te (space group P3_121) and O₂ molecules.", "Magnetism: no moments survive from a start with parallel spins.", "Band gap (optB88-vdW): 2.78 eV, indirect, from K to Γ. The least direct gap is 2.81 eV, at K."]}, "run_times": {"this_calculation": ["The learned potential PET-MAD, first guess at the structure, which DFT may not use (36 atoms): 14 s on 4 vCPUs (Intel Xeon).", "VASP, optB88-vdW single point, 2 runs (36 atoms): 5.7 min (48 k-points) and 33 min (18 k-points, spin-polarised, light settings) on 32 vCPUs (AMD EPYC).", "The learned potential PET-OMat, finite-difference Hessian to precondition DFT's relaxation (36 atoms): 17 s on 4 vCPUs (Intel Xeon).", "VASP, optB88-vdW relaxation (36 atoms, 18 k-points, 5 steps): 9.3 min on 32 vCPUs (AMD EPYC).", "VASP, optB88-vdW single point with band energies (36 atoms, 18 k-points, bands at 33 k-points): 7.1 min on 32 vCPUs (Intel Xeon).", "Together these used 30 vCPU-hours."]}}